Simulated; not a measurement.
{"formula": "Mg2Mn3TiS8", "space_group": "C2/m", "property": "magnetic ground state among collinear orders", "method": {"name": "r²SCAN", "program": "dft", "known_error": "On metals of V to Ni other than oxides and halides in our tests, it told rightly whether a magnet has a net moment or is an antiferromagnet in 82 of 96, made strong magnets' net moments 14% too large on average, and gave moments to 13 of 22 that have no magnetic order. Its competing phases and elements may have used any of our builds. Put on one zero, their energies agreed within 0.13 meV per atom in nine of ten, but about one magnetic run in fifty ended in another state."}, "notes": ["The moments are spins alone, and a site's is that within a sphere whose radius is about 0.4 of its atom's shortest bond.", "A label such as Mn2 counts that element's sites, in the structure's order.", "The polarisation is averaged over about 0.1 eV.", "Moments that are too large can reverse the polarisation's sign, as they do in iron.", "In our tests r²SCAN made most magnetic metals' net moments too large, a few by over half. A weak moment can be several times too large, and even a large one may not be real.", "Without a U, r²SCAN can turn an insulating sulfide or selenide with moments into a metal, as r²SCAN did GaV₄S₈ in our tests, though most such metals had no gap in HSE06 either."], "caution": "Some of these results are doubtful; see the notes after them.", "structure": {"cell": {"a": 12.384, "b": 7.467, "c": 7.477, "beta": 127.08}, "sites": [["Mg", "4i", 0.3762, 0, 0.6117], ["Mn", "2a", 0, 0, 0], ["Mn", "4e", 0.25, 0.25, 0], ["Ti", "2c", 0, 0, 0.5], ["S", "4i", 0.2427, 0, 0.7513], ["S", "4i", 0.2443, 0, 0.2064], ["S", "8j", 0.0092, 0.2256, 0.7511]], "relaxed_in": "r²SCAN", "starting_structure": "a calculated one from the Materials Project"}, "values": {"magnetic_order": "ferrimagnetic", "kind_of_order_is_decided_in_this_method": true, "net_moment_μB_per_formula_unit": 3.56, "magnetisation_T": 0.15, "site_moments_μB": {"Mn2": 3.77, "Mn1": -4.05, "S3": -0.05}, "spin_polarisation_at_fermi_level_percent": 15, "list_of_orders": [{"order": "parallel spins", "energy_meV_per_magnetic_atom": 0}, {"order": "the ground state's order (spins opposed in 2/3 of the Mn–Mn pairs at 3.65 Å and 2/3 at 6.34 Å)", "energy_meV_per_magnetic_atom": 17.8}, {"order": "spins opposed in none of the Mn–Mn pairs at 3.65 Å and 1/4 at 6.34 Å", "energy_meV_per_magnetic_atom": 27}, {"order": "spins opposed in none of the Mn–Mn pairs at 3.65 Å and half at 6.34 Å", "energy_meV_per_magnetic_atom": 50}]}, "ground_state": {"method": "r²SCAN", "program": "dft", "energy_above_hull_meV_per_atom": 62}, "notes_on_the_results": {"notes": ["By their coarse meshes of k-points, the list's energies can be several meV off.", "The crystal's relaxation began in space group R-3m with 14 atoms in the primitive cell, and didn't keep that symmetry.", "Spins are opposed in all of the Mn1–Mn2 pairs at 3.62 Å and in none of the Mn2–Mn2 pairs at 3.73 Å.", "This is the lowest state found from nine collinear starts. The list's distances and energies, per Mn, are from rougher runs with fewer k-points, on the structure to which parallel spins first relaxed. With the two compared states relaxed and with the full k-points, this state lies 9.1 meV per Mn below parallel spins. The list leaves out further states, from +51 up.", "This order ends lower than in the list, after a relaxation that strains the crystal by up to 4.6% and shifts atoms by up to 0.11 Å.", "Parallel spins gain 6.6 meV per Mn by a distortion that changes the crystal's symmetry, to which an opposed order led, and the comparison allows for that."]}}